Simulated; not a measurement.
{"formula": "NaF", "space_group": "Fm-3m", "property": "the elastic constants, and the bulk, shear and Young's moduli", "method": {"name": "small strains, starting from the crystal as relaxed in rev-vdW-DF2", "program": "VASP 6.6.1", "run_in": "rev-vdW-DF2", "as_run": ["VASP strained the relaxed crystal, in rev-vdW-DF2."], "in_general": "The cell is strained slightly along each independent direction, its atoms are relaxed, and the elastic constants are read from the stresses, in the ground state's own method and magnetic order. The moduli are Hill's means for a dense polycrystal at 0 K. They say how a perfect crystal gives at first, and nothing of when it yields or breaks. Our DFT code, VASP or ABINIT gives the forces and stresses, and our own scripts fit the constants to them. Outside our DFT code they also relax the atoms, and they correct VASP's stress for its cutoff."}, "notes": ["VASP strained the relaxed crystal, in rev-vdW-DF2."], "structure": {"cell": {"a": 4.65}, "sites": [["Na", "4a", 0, 0, 0], ["F", "4b", 0.5, 0.5, 0.5]], "relaxed_in": "rev-vdW-DF2", "starting_structure": "a measured one from the Crystallography Open Database"}, "values": {"bulk_modulus_in_GPa": 48, "shear_modulus_in_GPa": 33, "Young's_modulus_in_GPa": 80}, "notes_on_the_results": {"notes": ["Elastic constants in GPa (atoms relaxed under strains of about 1%): C₁₁ = 104, C₁₂ = 20.1, C₄₄ = 27.6.", "A polycrystal, by Hill's mean: bulk modulus 48.2 GPa, shear modulus 32.7 GPa, Young's modulus 80.1 GPa, Poisson's ratio 0.22."]}, "run_times": {"this_calculation": ["The learned potential PET-OMat, finite-difference Hessian to precondition DFT's relaxation, 2 runs (2 atoms): 1 s each on 4 vCPUs (AMD EPYC).", "VASP, rev-vdW-DF2 relaxation in a fixed cell for the elastic constants, 2 runs (2 atoms, 9×9×9 k-mesh, 1 step): 15 to 16 s each on 16 vCPUs (AMD EPYC).", "Together these used 8.4 vCPU-minutes."]}}